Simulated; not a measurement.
{"formula": "CaMgSi", "space_group": "Pnma", "property": "band gap under pressure", "method": {"name": "r²SCAN, from cells of slightly less and more volume with the shape and atoms relaxed, at 0 K", "program": "dft", "known_error": "In our tests of r²SCAN on nine mostly stiff crystals without moments, the gap's dE/d ln V was on average 1.0 eV from the measured one and its dE/dP 7 meV per GPa, though a soft crystal's error per GPa can be many times that."}, "caution": "Some of these results are doubtful; see the notes after them.", "structure": {"cell": {"a": 7.472, "b": 4.425, "c": 8.275}, "sites": [["Ca", "4c", 0.0188, 0.25, 0.181], ["Mg", "4c", 0.1434, 0.25, 0.5638], ["Si", "4c", 0.2709, 0.25, 0.886]], "relaxed_in": "r²SCAN", "starting_structure": "a measured one from the Crystallography Open Database"}, "values": {"gap_slope_with_pressure_meV_per_GPa": -16.1, "gap_slope_with_log_volume_eV": 0.85, "least_direct_gap_slope_with_log_volume_eV": 1.83, "hydrostatic_bulk_modulus_GPa": 53.2}, "ground_state": {"method": "r²SCAN", "program": "dft", "energy_above_hull_meV_per_atom": 0, "band_gap_eV": 0.16, "magnetic_order": "none"}, "notes_on_the_results": {"notes": ["With 1% less and more volume (steps of 0.01 in ln V), and the shape and atoms relaxed, the pressure changes by +0.54 and −0.52 GPa, which is a bulk modulus of 53.2 GPa. Each 1% of volume changes a by 0.34%, b by 0.27% and c by 0.39%.", "The r²SCAN gap changes by −8 meV when squeezed and by +9 meV when stretched, so dE/d ln V is 0.85 eV and dE/dP is −16.1 meV per GPa.", "The least direct gap changes by −19 meV when squeezed and by +18 meV when stretched, so its dE/d ln V is 1.83 eV and its dE/dP is −34.5 meV per GPa.", "A slope of under 1 eV in the volume is within the method's error, so even its sign is unsure.", "The remaining notes are on the crystal's structure and ground state.", "Learned potentials relaxed some other structures of this formula and put them higher, and DFT didn't calculate them, so one may still be lower.", "In r²SCAN, a gap as narrow as this crystal's is often half the real one, or less."]}, "run_times": {"this_property": ["r²SCAN relaxation in a fixed cell, 6 runs (12 atoms, 144 k-points): from 9 s (2 steps) to 25 s (3 steps) on 16 vCPUs, summing to 93 s.", "r²SCAN single point with band energies, 3 runs (12 atoms, 90 k-points): from 5 s (bands at 88 k-points) to 13 s (bands at 120 k-points) on 16 vCPUs, summing to 28 s.", "Together these used 32 vCPU-minutes."]}}